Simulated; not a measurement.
{"formula": "Sr4BiS2", "space_group": "Cmcm", "property": "magnetic ground state among collinear orders", "method": {"name": "r²SCAN+rVV10", "program": "dft", "known_error": "On insulators without a U in our tests, it told rightly whether a magnet has a net moment or is an antiferromagnet in 124 of 135, missed measured ordered moments by 0.4 μB on average, and gave an order to 9 of 22 that really have none. Its competing phases and elements may have used any of our builds. Put on one zero, their energies agreed within 0.13 meV per atom in nine of ten, but about one magnetic run in fifty ended in another state."}, "notes": ["The moments are spins alone, and a site's is that within a sphere whose radius is about 0.4 of its atom's shortest bond.", "A label such as Sr2 counts that element's sites, in the structure's order.", "The values leave out spin–orbit coupling.", "Without spin–orbit coupling, the gap in r²SCAN+rVV10 of a compound of Pb, Bi or Po can be far wider than the real one, as it is in PbTe and Bi₂Te₃."], "caution": "Some of these results are doubtful; see the notes after them.", "structure": {"cell": {"a": 4.479, "b": 14.139, "c": 14.53}, "sites": [["Sr", "4a", 0, 0, 0], ["Sr", "4c", 0, 0.4372, 0.25], ["Sr", "8f", 0, 0.2665, 0.6197], ["Bi", "4c", 0, 0.1121, 0.25], ["S", "8f", 0, 0.3671, 0.0554]], "relaxed_in": "r²SCAN+rVV10", "starting_structure": "a calculated one from the Alexandria database"}, "values": {"magnetic_order": "antiferromagnetic", "kind_of_order_is_decided_in_this_method": true, "net_moment_μB_per_formula_unit": 0.0, "site_moments_μB": {"Sr2": [0.06, -0.06], "Sr3": [0.03, -0.03]}, "list_of_orders": [{"order": "the ground state's order", "energy_meV_per_magnetic_atom": -7.1}, {"order": "parallel spins", "energy_meV_per_magnetic_atom": 0}, {"order": "no moments", "energy_meV_per_magnetic_atom": 77}]}, "ground_state": {"method": "r²SCAN+rVV10", "program": "dft", "energy_above_hull_meV_per_atom": 68}, "notes_on_the_results": {"notes": ["By their coarse meshes of k-points, the list's energies can be several meV off.", "Spins are parallel out to 4.11 Å, and opposed in all of the Sr3–Sr3 pairs at 4.16 Å and in none of the Sr2–Sr2 pairs at 4.48 Å.", "This is the lowest state found from seven collinear starts. The list's distances and energies, per magnetic atom, are from rougher runs with fewer k-points, on the structure relaxed from parallel spins. With the full k-points, and relaxed only where that promised a gain, this state lies 7.3 meV per magnetic atom below parallel spins. Relaxing this order promised next to no gain, so its structure is the one to which the parallel start relaxed. Most of the moment lies outside the spheres of the atoms that count as magnetic, so these energies aren't couplings between those atoms' spins. In the list, the states at 0 and +77 are metals. The atoms that count as magnetic here are 3/4 of the Sr.", "The ground state's band edges weren't searched for again with spin–orbit coupling, so its gap with that may be too wide."]}}